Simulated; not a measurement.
{"film": "amorphous In–Ga–Zn oxide (In:Ga:Zn = 3:2:1)", "defect": "one added H", "method": "Plane-wave PAW DFT in VASP 6.6.1, with the potentials In_d, Ga_d_GW, Zn, O and H, at 450 eV, in a periodic amorphous cell of about 72 metal atoms, made self-consistent at the one k-point (¼, ¼, ¼). Each run begins with a rough one in PBEsol, which in a charged cell gives a BRMIX warning, as it starts from neutral atoms. Every run is a single point at a structure that r²SCAN relaxed in our DFT code, in a cell that a learned potential had quenched. A defect's structure is a minimum from a search about one site. It needn't be the lowest there, nor its charge the stable one. The cell has one defect for about 100 O, and a uniform background cancels any charge. Its O are matched to the perfect film's by the least movement, which also names any vacant site, and a distance from the defect is from the nearest of that site and its H. r²SCAN and LAK are meta-GGAs, and HSE06 is a screened hybrid. A quadrupole coupling, as NMR sees it, is C_Q = eQV_zz/h, where V_zz is the largest principal value in size of the electric field gradient at the nucleus, with the atoms at rest and no spin. η is that tensor's asymmetry, from 0 to 1, and near 1 the sign of C_Q means little. Q is 2.85783 for ²H, −25.58 for ¹⁷O, 772 for ¹¹⁵In, 107 for ⁷¹Ga and 122 for ⁶⁷Zn, in mb (Pyykkö, Mol. Phys. 116, 1328, 2018), the last good to 8%. The cores are frozen, so their polarisation is left out. The atoms described are any H, any hydroxyl's O, the nearest metal to any H on metal and, where electrons are trapped, the nearby metal or pair of metals whose spheres gain most s electrons in r²SCAN. Beside an H, those must also match the metals that hold the electrons in our DFT code. If that leaves no O or no metal, the most changed one is added, which is that within 4 Å whose 1s level the defect moves most, up or down. In, Ga and Zn count as bonded to O within 2.65, 2.35 and 2.5 Å, and to H within 2.45, 2.2 and 2.25, and H to O within 1.3.", "film's_making": "The film is modelled by 8 cubic, periodic and stoichiometric cells of 174 atoms, with no surface and no hydrogen of their own. A learned potential cooled each from a melt, at 10 K/ps from 1,900 to 700 K, at no pressure. r²SCAN relaxed the cells to zero pressure, though a cube keeps a shear stress of about 1 GPa, and aged them: it put a vacancy (neutral, and +2) or a proton at each O, or a hydride beside each metal atom, relaxed, undid that and relaxed again, and kept any form that was over 0.04 eV lower with no O–O or metal–metal bond. A wider search can still find lower ones. A sputtered or ALD film isn't made so, and its structure may differ.", "known_errors": "Against PySCF's r²SCAN with all electrons in 11 small molecules, the gradients at In, Ga and Zn were on average 10 to 12% too small with the usual potentials, and 2 to 4% with semicore ones, which free the next s and p shells. With either they were about 4% too small at O, and 3% too large at H. In four cells of amorphous InGaZnO₄, semicore potentials raised In's by 10%, Ga's by 9% and Zn's by 4%. No value here is corrected for that. In five defects' cells with the usual potentials, a cutoff of 600 eV or four k-points moved an element's in r²SCAN by under 1% on average. No larger cell was tried, and no second code has repeated a film.", "lab_check": "Against seven measured couplings of Zn, Ga and O in crystalline oxides and hydroxides, r²SCAN's median miss was 20%, which misses our bar of 15%, LAK's 20% and HSE06's 18%. r²SCAN's were 20 to 26% too small at three Ga, 43% at the one Zn, and up to 17% too large at three O. With semicore potentials, which we tried afterwards, its median miss was 18%. We found none at In or H, or in a film.", "series": "Quadrupole couplings: added H atoms in amorphous In–Ga–Zn oxide (In:Ga:Zn = 3:2:1)", "cell": {"name": "cell 1, site 159", "atoms_with_no_defect": "In36 Ga24 Zn12 O102", "side_Å": 13.07, "film's_density_g/cm³": 6.15}, "charge": "−1", "hydrogen_is": "H on metal", "atoms_within_4_Å_of_the_defect_or_described_below,_by_their_numbers_in_this_cell,_xyz_in_Å": "H 174: 0.00 0.00 0.00; In 33: 0.54 1.31 -1.20; In 13: -1.81 -0.48 -0.42; O 75: -1.43 -0.06 1.88; O 159: 2.17 -0.45 -1.01; O 74: -0.77 -1.98 -1.52; Zn 62: 0.23 -1.05 2.44; O 114: -1.61 1.14 -1.82; O 116: -0.29 2.65 0.38; O 91: 1.22 -2.18 1.27; In 25: -1.16 2.03 2.18; In 29: 0.18 -3.26 -0.23; O 86: 2.41 2.21 -0.35; Ga 41: 2.73 -1.85 0.25; In 15: 1.57 -1.40 -2.76; O 88: 0.76 0.59 -3.34; Ga 45: 3.56 0.75 -0.49; O 165: -3.05 -1.99 0.60; O 143: 3.58 -0.33 1.16; O 93: 2.13 -3.04 -1.18; O 149: 1.33 -0.04 3.66; O 112: -3.90 0.19 -0.62; O 99: 0.72 3.20 -2.24", "about_this_form": ["This form came from a search for H on metal, which usually isn't the lowest at this charge: in r²SCAN a hydroxyl beside a metal–metal bond is often lower."], "nuclei": [{"nucleus": "²H of atom 174", "is": "an H on metal", "neighbours_(and_how_many_O_each_metal_has)": "In at 1.86 Å (6 O), In at 1.92 Å (5 O); nearest O at 2.36 and 2.43 Å", "C_Q_MHz": {"r²SCAN": 0.04, "LAK": 0.042, "HSE06": 0.041}, "η": {"r²SCAN": 0.83, "LAK": 0.82, "HSE06": 0.85}}, {"nucleus": "¹⁷O of atom 114", "is": "the most changed O within 4 Å", "neighbours_(and_how_many_O_each_metal_has)": "Zn at 2.06 Å (5 O), In at 2.15 Å (5 O), In at 2.16 Å (6 O), In at 2.24 Å (6 O)", "from_the_defect_Å": 2.68, "in_the_perfect_film": "In at 2.09 Å (5 O), In at 2.16 Å (6 O), Zn at 2.21 Å (5 O), In at 2.22 Å (6 O)", "moved_from_there_Å": 0.15, "in_the_perfect_film_in_r²SCAN": {"C_Q_MHz": 3.65, "η": 0.7}, "C_Q_MHz": {"r²SCAN": 1.99, "LAK": 1.83, "HSE06": 2.11}, "η": {"r²SCAN": 0.68, "LAK": 0.72, "HSE06": 0.69}}, {"nucleus": "¹¹⁵In of atom 33", "is": "the nearest metal to an H on metal", "neighbours": "O at 2.16, 2.24, 2.24, 2.24, 2.26 and 2.40 Å; H at 1.86 Å; nearest metal In at 3.06 Å", "from_the_defect_Å": 1.86, "in_the_perfect_film": "O at 2.13, 2.16, 2.17, 2.19, 2.24 and 2.25 Å; nearest metal Ga at 3.09 Å", "moved_from_there_Å": 0.15, "in_the_perfect_film_in_r²SCAN": {"C_Q_MHz": 90, "η": 0.4}, "C_Q_MHz": {"r²SCAN": -175, "LAK": -179, "HSE06": -181}, "η": {"r²SCAN": 0.45, "LAK": 0.43, "HSE06": 0.46}}], "other_atoms_within_4_Å": {"columns": "the atom (and its neighbours), its distance from the defect in Å, C_Q in MHz in the perfect film in r²SCAN, the same here in r²SCAN, LAK and HSE06, and η here in r²SCAN", "rows": ["In 13 (5 O and 1 H, was 5 O) 1.92 285 191 189 199 0.53", "O 75 (In3Zn) 2.36 1.28 -1.73 -1.60 -1.92 0.80", "O 159 (In2Ga2) 2.43 3.25 3.84 3.66 4.02 0.58", "O 74 (In2Zn) 2.62 3.18 3.26 2.97 3.49 0.34", "Zn 62 (4 O) 2.67 19.3 21.8 22.3 22.3 0.37", "O 116 (In4) 2.70 3.07 -3.31 -3.10 -3.49 0.88", "O 91 (InGaZn) 2.81 4.28 4.49 4.21 4.64 0.60", "In 25 (5 O) 3.19 194 176 172 183 0.69", "In 29 (5 O) 3.28 106 -100 -99 -105 0.57", "O 86 (In3Ga) 3.29 -2.69 -2.64 -2.50 -2.76 0.45", "Ga 41 (5 O) 3.31 20.4 9.1 9.1 9.2 0.66", "In 15 (5 O) 3.47 -291 -314 -311 -332 0.20", "O 88 (In4) 3.47 -1.82 -2.08 -1.91 -2.26 0.48", "Ga 45 (5 O) 3.68 -10.4 -16.2 -16.3 -16.7 0.56", "O 165 (In3Ga) 3.69 2.20 2.11 2.02 2.20 0.49", "O 143 (InGa2Zn) 3.78 2.88 -2.56 -2.45 -2.67 0.91", "O 93 (In3Ga) 3.89 -1.73 -1.35 -1.20 -1.49 0.69", "O 149 (InGaZn) 3.90 5.07 5.03 4.72 5.20 0.20", "O 112 (In2GaZn) 3.96 2.11 2.15 2.06 2.28 0.90", "O 99 (In4) 3.97 -2.10 -2.04 -1.90 -2.15 0.82"]}, "run_times": ["r²SCAN ground state, with core levels and field gradients, in VASP, 2 runs (174 to 175 atoms): 734 to 1,006 s each on 16 vCPUs (AMD EPYC).", "LAK ground state, with core levels and field gradients, in VASP (175 atoms): 1,170 s on 16 vCPUs (Intel Xeon).", "HSE06 ground state, with core levels and field gradients, in VASP (175 atoms): 2,755 s on 16 vCPUs (AMD EPYC)."]}